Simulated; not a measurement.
{"formula": "YScZr2As4", "space_group": "P2/m", "property": "electric field gradients and quadrupole couplings", "method": {"name": "r²SCAN", "program": "dft", "known_error": "In our tests on 74 crystals, 83 quadrupole couplings of various elements lay typically 10% from the measured ones, and within 25% four times in five, though small ones can be far off."}, "notes": ["The gradients are for atoms at rest. Vzz is the tensor's principal value of largest size. A coupling is the size of eQVzz/h, for the isotope's tabulated quadrupole moment Q (Stone, IAEA, INDC(NDS)-0833, 2021). A site's number counts its element's sites in the structure's order."], "structure": {"cell": {"a": 6.763, "b": 3.909, "c": 6.839, "beta": 109.32}, "sites": [["Y", "1a", 0, 0, 0], ["Sc", "1e", 0.5, 0.5, 0], ["Zr", "1f", 0, 0.5, 0.5], ["Zr", "1g", 0.5, 0, 0.5], ["As", "2m", 0.2551, 0, 0.7462], ["As", "2n", 0.2592, 0.5, 0.2586]], "relaxed_in": "r²SCAN", "starting_structure": "a calculated one from the Alexandria database"}, "values": {"sites": {"Y": {"Vzz_1e21_V_per_m2": 0.57, "asymmetry": 0.63}, "Sc": {"Vzz_1e21_V_per_m2": 0.44, "asymmetry": 0.32, "isotope": "45Sc", "quadrupole_coupling_size_MHz": 2.33, "highest_NQR_line_MHz": 0.494}, "Zr1": {"Vzz_1e21_V_per_m2": -1.42, "asymmetry": 0.1, "isotope": "91Zr", "quadrupole_coupling_size_MHz": 6.06, "highest_NQR_line_MHz": 1.82}, "Zr2": {"Vzz_1e21_V_per_m2": -1.48, "asymmetry": 0.0, "isotope": "91Zr", "quadrupole_coupling_size_MHz": 6.3, "highest_NQR_line_MHz": 1.89}, "As1": {"Vzz_1e21_V_per_m2": -2.28, "asymmetry": 0.13, "Vzz_axis": "along its bonds to Y and Zr", "isotope": "75As", "quadrupole_coupling_size_MHz": 17.1, "highest_NQR_line_MHz": 8.59}, "As2": {"Vzz_1e21_V_per_m2": 2.36, "asymmetry": 0.21, "Vzz_axis": "along its bonds to Sc and Zr", "isotope": "75As", "quadrupole_coupling_size_MHz": 17.8, "highest_NQR_line_MHz": 8.96}}}, "ground_state": {"method": "r²SCAN", "program": "dft", "energy_above_hull_meV_per_atom": 32, "magnetic_order": "none"}, "notes_on_the_results": {"notes": ["By Löwdin's projections, As1's p orbital along the axis of Vzz holds 1.35 electrons, and the two across it 1.34 each on average; As2's p orbital along the axis of Vzz holds 1.33 electrons, and the two across it 1.34 each on average. These counts move charge from anions to cations, so they compare only between sites with like neighbours, and to about 0.03 electron. In our tests an imbalance of under 0.2 electron followed the gradient poorly.", "At Y, Sc, Zr1 and Zr2, a coarser mesh of k-points may change the gradient by up to a quarter, or by 0.04 × 10²¹ V/m² where it is small."]}, "run_times": {"this_property": ["r²SCAN single point with electric field gradients, 2 runs (8 atoms): 16 s (1,024 k-points) and 32 s (2,448 k-points) on 16 vCPUs (AMD EPYC).", "r²SCAN single point (8 atoms, 540 k-points): 13 s on 16 vCPUs (AMD EPYC).", "Together these used 16 vCPU-minutes."]}}